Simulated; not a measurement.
{"formula": "NaVP2Se6", "space_group": "C2", "property": "refractive index and optical absorption", "method": {"name": "r²SCAN+rVV10 by independent particles, moved to HSE06's gap, without excitons, local fields, phonons or spin–orbit coupling", "program": "dft", "known_error": "We have no test on magnets, and in our tests on 54 other crystals with direct gaps over 1.2 eV, it missed the refractive index measured below the gap by 3% on average."}, "notes": ["HSE06 can open a false gap in a magnetic chalcogenide, pnictide or intermetallic compound of V, Cr, Fe, Co or Ni that is really a metal, or make a real gap far too wide: in one of our tests three times the measured one.", "The onsets share the error of HSE06's gap. In our tests on 44 magnetic insulators of 3d metals, HSE06 missed the measured gap, mostly an edge of absorption, by 0.7 eV on average, and was usually too wide.", "Coordinates of k are in the reciprocal axes of the conventional cell.", "The remaining notes are on the crystal's structure and ground state.", "Without a U, the gap in r²SCAN+rVV10 of a compound with moments on an open d shell can be several times too narrow.", "r²SCAN+rVV10 can choose the wrong magnetic order, or give one to a crystal that really has none."], "caution": "Some of these results are doubtful; see the notes after them.", "values": {"refractive_index_at_long_wavelengths": 2.6, "electronic_permittivity": 6.77, "refractive_index_at_589_nm": 2.82, "refractive_index_at_589_nm_by_polarisation": {"at 11° from c": 2.54, "at 28° from a": 2.8, "along b": 3.11}, "birefringence_at_long_wavelengths": 0.368, "birefringence_at_589_nm": 0.563, "abbe_number": null, "onset_of_direct_absorption_at_1_per_μm_eV": 1.81, "onset_above_band_gap_eV": 0.03, "onset_of_direct_absorption_at_10_per_μm_eV": 2.84, "direct_absorption_at_589_nm_per_μm": 4.2, "efficiency_of_an_ideal_solar_cell_0.5_μm_thick_by_direct_absorption_percent": 21.3}, "structure": {"cell": {"a": 6.445, "b": 11.127, "c": 7.109, "beta": 106.87}, "sites": [["Na", "2a", 0, 0, 0], ["V", "2a", 0, 0.3257, 0], ["P", "4c", 0.0534, 0.6684, 0.1616], ["Se", "4c", 0.205, 0.4925, 0.2512], ["Se", "4c", 0.2219, 0.3201, 0.7472], ["Se", "4c", 0.2538, 0.1953, 0.2535]], "relaxed_in": "r²SCAN+rVV10", "starting_structure": "a calculated one, made by putting other elements into a structure from the Materials Project or the Crystallography Open Database and relaxing it with the learned potential PET-OMat"}, "ground_state": {"method": "r²SCAN+rVV10", "program": "dft", "energy_above_hull_meV_per_atom": 0, "magnetic_order": "ferromagnetic", "kind_of_order_is_decided_in_this_method": false}, "notes_on_the_results": {"notes": ["Every transition is moved up by 1.18 eV, which makes the least direct gap 1.78 eV, as in HSE06. That is also its band gap.", "The transition across r²SCAN+rVV10's least direct gap, at the zone-boundary point k = (0, 1, 0), is weak: its Kane energy 2|p|²/m is 0.14 eV, as a mean over polarisations. The first transition at that point whose mean Kane energy is 1 eV or more lies 2.05 eV higher.", "Some polarisation reaches 1 per μm at 1.78 eV, and at 1.93 eV all of them do, a spread of 0.15 eV. The first polarisation lies along a and the last at 3° from c, 78° apart.", "Up to 9 eV, the mean ε₂, smoothed by 0.1 eV, has peaks of 1.6 at 2.1 eV, 2.3 at 3.0 eV and 11 at 5.6 eV.", "Light of 589 nm lies above the direct gap, so the index there is the real part of a complex one, which we haven't tested and which can change fast with the wavelength. The mean index doesn't rise from 656 nm to 486, where it is 2.95 and 2.87, so it has no Abbe number.", "The mean indices, the absorption, its onsets and the efficiency are from n and k averaged over the three principal polarisations, whose permittivities are the eigenvalues of the complex tensor. The electronic permittivity is the mean of those eigenvalues in the static limit, and so needn't be the mean index squared. At 589 nm the three polarisations have indices of 2.54, 2.80 and 3.11, and coefficients 4πk/λ of 2.8, 3.0 and 6.8 per μm. The onsets that are given for single polarisations are for linear ones, which needn't be these. Where the polarisations differ much, a real film or powder can be far from their mean, depending on its grains' size and orientation.", "Sunlight (AM1.5G) offers 20.2 mA/cm² above the band gap of 1.78 eV, of which a film 500 nm thick on a mirror, with no reflection at its front, absorbs 15.7. With only the radiative loss of a perfect absorber with that gap, a film's efficiency would be 21.3%. That is as uncertain as the absorption near the edge.", "The shift exceeds the gap that it corrects, so the strength of the absorption near the edge is uncertain. Where that absorption is strong, the index is uncertain too, even at long wavelengths. In a magnet one shift for all transitions is crude, and those within an ion's own shell, which colour many such crystals, are missing. Local fields would lower the index and the absorption most for light polarised perpendicular to its layers. In our tests on four layered semiconductors, that index less the one within the layers was 0.2 to 0.6 too high, so a large birefringence may be half the real one, and a small one many times too small or of the wrong sign.", "The remaining notes are on the crystal's structure and ground state.", "The magnetic order is undecided, since the lowest states are too close to rank with confidence.", "The gap depends on the order: in r²SCAN+rVV10 and on the same k-points, another state, with opposed spins and no net moment, has a gap that is 0.17 eV wider."]}, "run_times": {"this_property": ["HSE06 single point with band energies (10 atoms, 30 k-points, bands at 7 k-points, spin-polarised): 92 s on 16 vCPUs (Intel Xeon).", "r²SCAN+rVV10 single point with independent-particle optics (10 atoms, 192 k-points, 116 bands, k·p interpolation between the k-points, spin-polarised): 74 s on 16 vCPUs (Intel Xeon).", "r²SCAN+rVV10 single point with independent-particle optics (10 atoms, 192 k-points, 1 k-point for the optics, 21 empty bands, spin-polarised): 1.7 min on 16 vCPUs (Intel Xeon).", "Together these used 71 vCPU-minutes."]}}